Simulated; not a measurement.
{"formula": "Zr2Co6C", "space_group": "Fm-3m", "property": "electric field gradients and quadrupole couplings", "method": {"name": "r²SCAN", "program": "dft", "known_error": "In our tests on 74 crystals, none a known magnet or with a U, 83 quadrupole couplings lay typically 10% from the measured ones, but small ones can be far off, and in four salts with nearly degenerate d orbitals Fe's Mössbauer splittings were mostly 1.6 to 3 times too large."}, "notes": ["The gradients are for atoms at rest. Vzz is the tensor's principal value of largest size. A coupling is the size of eQVzz/h, for the isotope's tabulated quadrupole moment Q (Stone, IAEA, INDC(NDS)-0833, 2021).", "The gradients are those of the magnetic state, whose order, uneven filling of the orbitals or slight distortion can give a site a gradient or an asymmetry that the structure's symmetry forbids. Where it makes a site's atoms differ, the largest is given. An NQR line leaves out the hyperfine field of that order, which would split it.", "The remaining notes are on the crystal's structure and ground state.", "r²SCAN puts the magnetic metals Cr, Fe and Co too low in energy beside many of their compounds, so one that has been made can seem unstable, most of all where that element is among its competing phases.", "r²SCAN can give a metal moments that are too large, or that the real one lacks, and can choose the wrong order."], "values": {"sites": {"Zr": {"Vzz_1e21_V_per_m2": 0.0}, "Co": {"Vzz_1e21_V_per_m2": 1.02, "asymmetry": 0.0, "Vzz_axis": "along ⟨100⟩ (towards a neighbouring C)", "isotope": "59Co", "quadrupole_coupling_size_MHz": 10.3, "highest_NQR_line_MHz": 2.21}, "C": {"Vzz_1e21_V_per_m2": 0.0}}}, "structure": {"cell": {"a": 7.478}, "sites": [["Zr", "8c", 0.25, 0.25, 0.25], ["Co", "24e", 0.2541, 0, 0], ["C", "4a", 0, 0, 0]], "relaxed_in": "r²SCAN", "starting_structure": "a calculated one, made by putting other elements into a structure from the Materials Project or the Crystallography Open Database and relaxing it with the learned potential PET-OMat"}, "ground_state": {"method": "r²SCAN", "program": "dft", "energy_above_hull_meV_per_atom": 175, "magnetic_order": "ferromagnetic"}, "notes_on_the_results": {"notes": ["Among the atoms of Co, Vzz lies along 3 different directions.", "By Löwdin's projections, Co's d orbitals hold 7.92 electrons, and dxy + dx²−y² − (dxz + dyz)/2 − dz² is +0.26, with z along the axis of Vzz. These counts move charge from anions to cations, so they compare only between sites with like neighbours, and to about 0.03 electron. A positive imbalance makes Vzz more positive, but uneven p orbitals, which aren't counted, often outweigh it."]}, "run_times": {"this_property": ["r²SCAN single point with electric field gradients (9 atoms, 16×16×16 k-mesh, spin-polarised): 31 s on 16 vCPUs (AMD EPYC).", "r²SCAN single point with electric field gradients (9 atoms, 12×12×12 k-mesh, spin-polarised): 46 s on 4 vCPUs (AMD EPYC).", "r²SCAN single point (9 atoms, 1,024 k-points, spin-polarised): 35 s on 4 vCPUs (AMD EPYC).", "Together these used 14 vCPU-minutes."]}}